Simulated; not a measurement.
{"formula": "Ti2GeSi3", "space_group": "Pmmn", "property": "lattice thermal conductivity", "of": {"temperature_K": 600}, "method": {"name": "the phonons' Boltzmann equation with three-phonon, four-phonon and isotope scattering but none by electrons, and wave-like tunnelling between branches, on forces from r²SCAN", "program": "The DFT code, phono3py 4.13 and FourPhonon 1.3, with our own scripts for the force constants", "known_error": "In our test on six metals, against the lattice's part in published calculations that have the electrons' scattering, three came within 15% and three were about 2 to 4 times too high, and four carbides and nitrides that we checked for their high values were 4 to 9 times too high."}, "notes": ["The conductivity is the ordered model's. Scattering by disorder is left out, so the disordered alloy's may be several times lower, above all where it mixes unlike masses.", "The conductivity is a mean over directions, for the perfect lattice as it is at 0 K, whether or not that survives to this temperature.", "The force constants were fitted to the forces in 118 randomly displaced supercells, without the long-range forces of Born charges, which need a gap.", "In r²SCAN the crystal has no gap, or one of under 0.1 eV. Heat that electrons carry, which is most of a good metal's, is left out, and so is their scattering of phonons. In our test, InAs, InSb and black phosphorus, whose calculated gaps are under 0.1 eV, came within 13% of their measured conductivities. Cu, TiC and θ-TaN came within 15% of the lattice's part in published calculations that have that scattering, but W was 4 times as high. Al was about 2 to 3.5 times as high as published even without it. TiN, HfN, TaC and NbC, which were checked for their high values, were 4 to 9 times as high as published lattice parts.", "The strongest bonds set the cubic forces' share, which says little of a loosely held atom.", "The carriers' medians are weighted by the heat that each mode carries, and that of the free path needn't be the product of the other two. These medians follow whichever modes still carry the heat, so more scattering can raise them.", "The carriers' speed along a direction is only its part that way, and the figures that name no direction are of the mean.", "Branches are counted from the lowest at each wavevector.", "The phonons' mesh has 675 wavevectors, and a listed mode's share of the heat is that of all its equivalent wavevectors together. The modes nearest Γ also stand for the longer waves that the mesh misses, so their shares, and those of the lowest frequencies, depend on the mesh.", "Tunnelling between branches is in the conductivity, and is left out of the shares of the heat and of the medians. Tunnelling isn't calculated again for any figure in grains, with one isotope or without four-phonon scattering.", "The grains' walls are taken to scatter every phonon.", "The heat capacity and the diffusivity too are the vibrations' alone.", "The supercells' electrons are smeared by 0.2 eV, which weakens any anomaly that comes from the Fermi surface.", "Wavevectors q are in the reciprocal axes of the conventional cell."], "values": {"conductivity_W_per_m_K": 9.4, "conductivity_by_axis_W_per_m_K": {"a": 12, "b": 12, "c": 3.6}, "isotopically_pure_conductivity_W_per_m_K": 9.8, "conductivity_in_100_nm_grains_W_per_m_K": 7.3, "lattice_thermal_diffusivity_mm2_per_s": 3.4, "isochoric_heat_capacity_MJ_per_m3_K": 2.73, "heat_carriers": {"median_free_path_nm": 11, "median_speed_km_per_s": 3.3, "median_lifetime_ps": 3.7, "percent_of_heat_capacity_that_carries_half_the_heat": 3.9}, "heat_carriers_along_the_best_direction": {"median_speed_km_per_s": 2.5, "median_lifetime_ps": 3.3, "percent_of_heat_capacity_that_carries_half_the_heat": 3.5}, "heat_carriers_along_the_worst_direction": {"median_speed_km_per_s": 3.2, "median_lifetime_ps": 9.9, "percent_of_heat_capacity_that_carries_half_the_heat": 0.14}, "frequency_below_which_heat_is_carried_cm-1": {"50%": 148, "90%": 292}, "percent_of_heat_by_frequency_cm-1": {"0 to 50": 19, "50 to 100": 18, "100 to 150": 13, "150 to 200": 16, "200 to 250": 17, "250 to 300": 9, "300 to 350": 6, "over 350": 3}, "percent_of_heat_by_branch": {"1": 13, "2": 9, "3": 17, "4": 5, "5": 6, "6": 4, "7 to 36": 45}, "modes_that_carry_the_most_heat": [{"branch": 3, "at": "q = (1/15, 0, 0)", "equivalent_wavevectors": 2, "frequency_cm-1": 47, "speed_km_per_s": 7.3, "lifetime_ps": 46, "percent_of_heat": 3.1}, {"branch": 3, "at": "q = (0, 1/15, 0)", "equivalent_wavevectors": 2, "frequency_cm-1": 49, "speed_km_per_s": 7.8, "lifetime_ps": 41, "percent_of_heat": 3.1}, {"branch": 1, "at": "q = (1/15, 1/15, 0)", "equivalent_wavevectors": 4, "frequency_cm-1": 39, "speed_km_per_s": 4.2, "lifetime_ps": 58, "percent_of_heat": 2.4}, {"branch": 3, "at": "q = (0, 0, 1/3)", "equivalent_wavevectors": 2, "frequency_cm-1": 48, "speed_km_per_s": 5.8, "lifetime_ps": 33, "percent_of_heat": 2.1}, {"branch": 5, "at": "q = (1/15, 1/15, 1/3)", "equivalent_wavevectors": 8, "frequency_cm-1": 89, "speed_km_per_s": 6.9, "lifetime_ps": 5.9, "percent_of_heat": 1.3}, {"branch": 1, "at": "q = (1/15, 0, 1/3)", "equivalent_wavevectors": 4, "frequency_cm-1": 40, "speed_km_per_s": 3.8, "lifetime_ps": 32, "percent_of_heat": 1.2}, {"branch": 3, "at": "q = (1/15, 1/15, 0)", "equivalent_wavevectors": 4, "frequency_cm-1": 71, "speed_km_per_s": 7.8, "lifetime_ps": 8.6, "percent_of_heat": 1.2}, {"branch": 2, "at": "q = (1/15, 1/15, 1/3)", "equivalent_wavevectors": 8, "frequency_cm-1": 54, "speed_km_per_s": 4.2, "lifetime_ps": 13, "percent_of_heat": 1.1}], "heat_capacity_weighted_anharmonic_linewidth_percent_of_frequency": 1.4, "cubic_forces_at_classical_thermal_displacements_percent_of_harmonic": 20, "four_phonon_percent_of_heat_carrying_phonons_scattering": 12, "tunnelling_percent_of_conductivity": 4}, "structure": {"origin_choice": 2, "cell": {"a": 3.553, "b": 3.582, "c": 13.816}, "sites": [["Ti", "2a", 0.25, 0.25, 0.1443], ["Ti", "2b", 0.25, 0.75, 0.3567], ["Ge", "2a", 0.25, 0.25, 0.8074], ["Si", "2a", 0.25, 0.25, 0.4999], ["Si", "2b", 0.25, 0.75, 0], ["Si", "2b", 0.25, 0.75, 0.6856]], "relaxed_in": "r²SCAN", "starting_structure": "an ordered model of a disordered alloy, made by putting other elements into a structure from the Materials Project or the Crystallography Open Database and relaxing it with the learned potential PET-OMat"}, "ground_state": {"method": "r²SCAN", "program": "dft", "energy_above_hull_meV_per_atom": 38, "magnetic_order": "none"}, "notes_on_the_results": {"notes": ["The conductivity would be 19% higher without four-phonon scattering, and 1% lower in the relaxation-time approximation.", "Our own correction for the longest sound waves, which phono3py's mesh samples poorly, gives 8% of the conductivity.", "A separate calculation of its harmonic spectrum, by frozen waves, found no imaginary mode at its own wavevectors."]}, "run_times": {"this_property": ["Drawing of randomly displaced supercells: 2 s on 4 vCPUs (AMD EPYC).", "r²SCAN single point, 122 runs: from 13 s (36 atoms, 30 k-points) to 77 s (60 atoms, 60 k-points) on 16 vCPUs, summing to 52 min.", "phono3py and FourPhonon, phonon Boltzmann transport with three-phonon scattering and randomly sampled four-phonon processes, after a fit of force constants to given forces (12 atoms, 675 three-phonon q-points): 4.7 min on 16 vCPUs (AMD EPYC).", "Together these used 15 vCPU-hours."]}}